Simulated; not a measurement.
{"title": "A matched pair for the selective deposition of Si₃N₄: SiH₂I₂, with aniline as the inhibitor, on TiN(100) and on Si₃N₄", "precursor": "SiH₂I₂ [diiodosilane]", "inhibitor": "aniline", "series": ["Selective deposition: each precursor, after aniline, on two surfaces. The first is bare TiN(100), and the second is amorphous Si₃N₄ with 4.3 NH₂ and 4.3 NH per nm²"], "method": "Plane-wave PAW DFT, on periodic slabs. Learned potentials quenched any glass and proposed the poses and paths, and r²SCAN+rVV10 refined the lowest, so it gives the structures, bond lengths and charges. The other functionals' energies are single points on those structures, with hybrids only where the slab has a gap. A lower pose or path may exist, and only a few sorts of first reaction were searched. On a layer those were up to three sorts at what is left of the surface, and one attack on the inhibitor.", "known_errors": "Such calculations failed our test of whether they predict a measured selectivity. A kinetic rule, which we fixed beforehand, turned their energies into a call of growth on one surface, on the other, or with no selectivity. It was right for 22 of 50 published cases (44%), where always saying “no selectivity” is right for 25. Of the 25 selective cases it got 6 and had 3 backwards, and it called 9 of the other 25 selective. Where all the functionals agreed it was right for 19 of 38. On 24 further cases it got 11, as does that same guess. This tests the slabs, the energies and that rule together, and says nothing of any one energy's accuracy. The simpler comparisons of rates that are given here weren't tested themselves, and neither they nor the methods' agreement should be read as a forecast of whether or where a film grows. Each surface is one small, ideal patch, which is taken to stay as it is. A rate is that of the most reactive site that was found, however scarce, so a face with few such sites can seem as reactive as one with many. Steps, grain boundaries, dirt, later reactions, the precursor's decomposition in the gas and the growth of nuclei are left out, so a ratio of first steps' rates isn't a film's selectivity. This method's transition states missed our check against measurements: r²SCAN+rVV10 put 18 of 19, mostly of small molecules on silicon and metals, lower against the gas than experiments do, and was off by 0.38 eV on average (76% of their mean size, or 3.7 decades in a rate at 250 °C), and rev-vdW-DF2 by 0.30 eV (59%). A second check judged r²SCAN+rVV10's mean errors by pass marks that we fixed beforehand. Its measurements are mostly of small molecules, and its desorptions mostly of weakly bound ones, near 200 K. The 55 free-energy barriers to desorption from metals were 22% off, mostly too high, which passes, but is no better than guessing one value for all (rev-vdW-DF2 was 30% off, mostly too low, and misses). Without Au and Ag r²SCAN+rVV10's error is 32%, which would miss. The 31 on bare oxides and graphite were 18% off, which passes (rev-vdW-DF2 was 29% off, and misses). The 20 prefactors of desorption were 1.5 decades off, mostly too high, which only just passes, but is no better than guessing one value for all. The 16 free-energy barriers to a first reaction on metals were 26% off, mostly too low, which misses (rev-vdW-DF2 was 26% off, mostly too low, and misses). The 14 free-energy barriers to a layer's decomposition on metals were 51% off, mostly too high, which misses, and is no better than guessing one value for all (rev-vdW-DF2 was 50% off, and misses). The worst was four times too high, in a perfect layer that left its fragments no free site, and 3 more layers gave no value. The 10 chances that a precursor reacts at a collision were 4.2 decades off, too high in 8, which misses, and is no better than guessing one value for all (rev-vdW-DF2 was 4.0 decades off, too high in 8, and misses). About half of those references are our estimates from the dose that saturates a face, whereas the calculation is for its best site. The 12 chances that H₂ or CH₄ reacts at a collision with a metal were 1.6 decades off, too high in 12, which passes (rev-vdW-DF2 was 1.0 decades off, too high in 10, and passes). The 43 full layers' densities were 27% off, which misses. On metals the outcome was right for 42 of 43 molecules that react on heating, and 18 of 27 that leave whole, which misses. Another 5 of its slowest cases hadn't ended. No rate was checked for a precursor of Mo, Ru or Hf, on a native oxide, or for any precursor on a layer. The Si₃N₄ slab isn't in its lowest form. The values here count from the slab as it was prepared, unless they say otherwise.", "definitions": "Energies are electronic ones, in eV, with no zero-point term. A binding energy, a top and a reaction energy count from the surface and the molecule apart, and are negative where they lie lower. A reaction's top is its highest saddle, or what stands in for one, and its products may lie higher still. Its barrier is that top above the whole molecule's bound state, as it's given. No barrier was searched between that state and the gas or a path's start, so the desorption barrier is taken as the binding's size. A reaction's values are those of the site where its path was followed, and its product may lie lower at another. A table of the fastest reaction's rates takes each method's own fastest at each temperature. But on a layer each reaction's way in from the gas was followed too, and gives the top where it's the harder step. A star marks what is bound to the surface, and ·H a molecule or ligand that has taken up a hydrogen.", "rates": {"about": "Rates are by transition-state theory, from each named method's energies on r²SCAN+rVV10's structures, with a value for each temperature. The spread is the range of the methods' logarithms. rev-vdW-DF2 and optB88-vdW are close kin, so their agreement shows little. Gases are ideal, with their translation, rigid rotation, symmetry number and spin. Calculated vibrations are r²SCAN+rVV10's harmonic ones, of the whole molecule and of the surface's light atoms that it engages. A small imaginary one counts as real, and any under 50 cm⁻¹ is raised to that. Vibrations from the clean face are r²SCAN+rVV10's harmonic ones for the same sort of state without the inhibitor, so they leave out any entropy that crowding takes. Estimated vibrations come from a rule of ours, which turns a gas's rigid motions into soft vibrations and is fitted to calculated ones, so their prefactors are only typical ones. On 919 calculated states, most of them outside that fit, it misses the free energy's thermal part by 12% on average (about 13-fold in a rate at 280 °C), and by far more with bulky ligands, so it's shifted to match a like calculated state where there is one. Every site is taken to cover 0.2 nm², to match the calculated one, to ignore its neighbours and to trap each molecule that strikes it while it's empty. Desorption follows from that by detailed balance. “At once” marks a constant over kT/h, about 10¹³ s⁻¹, where this theory fails and no spread is given. A reaction's rate is how fast an unreacted site is converted for good, if that were its only reaction. A product can fall back until its by-product leaves, or until a further step uses it up, which is assumed to take a second. Only the time that a site spends unreacted is counted, so a rate can exceed that step's. An H atom that splits off an arriving molecule on a metal is assumed not to return. The rate includes the wait for a molecule, so it can't exceed the collisions, and methods that all reach that limit may still differ on the barrier. Tunnelling, other conformers and a weakly bound molecule's free gliding are left out, so the spread isn't the whole error. These are single steps on an ideal face, and not rates of growth.", "celsius": [250, 400, 550], "pressures_Pa": {"precursor": 10, "inhibitor": 100}}, "surfaces": {"TiN(100)": {"is": "bare TiN(100)", "work_function_eV": {"r²SCAN+rVV10": 2.79}}, "Si₃N₄": {"is": "amorphous Si₃N₄ with 4.3 NH₂ and 4.3 NH per nm²", "note": "This is one patch of 1.2 nm² of one glass, whose sites differ from each other and from other patches'. Its top has tetrahedra that share an edge, which may be unusually reactive.", "slab's_band_edges_from_the_vacuum_eV": {"r²SCAN+rVV10": {"highest_filled": -4.53, "lowest_empty": -0.76}, "HSE06-D3(BJ)": {"highest_filled": -5.15, "lowest_empty": -0.75}}}}, "precursor_on_the_clean_surfaces": {"TiN(100)": {"cell": "1.16 nm², 104 atoms before the gas, 3×3 k-points and 510 eV", "whole_molecule": {"held_by": "1 bond between its Si and the face's Ti and 2 bonds between its I and the face's Ti", "shortest_distances_Å": {"its Si to the face's Ti": 2.66, "its I to the face's Ti": 2.85}, "its_most_stretched_bond": "Si–I, by 20%", "bader_charge_of_the_bound_molecule_e": -1.15, "binding_energy_eV": {"r²SCAN+rVV10": -2.58, "rev-vdW-DF2": -2.19, "optB88-vdW": -2.39, "spread": "0.39 eV (15%)"}, "vibrations": "calculated", "desorption": {"log10_prefactor_per_second_at_400_C": 16.2, "log10_rate_constant_per_second": {"r²SCAN+rVV10": [-7.4, -2.1, 1.2], "rev-vdW-DF2": [0.8], "optB88-vdW": [-5.6, -0.7]}}}, "fastest_reaction_by_r²SCAN+rVV10_at_400_C": {"equation": "SiH₂I₂ → SiH₂I* + I*", "doubts": ["Some of these results are doubtful; see the notes after them."], "sort": "scission of its Si–I bond", "bader_charge_of_the_gas's_atoms_at_its_end_e": -1.16, "reaction_energy_eV": {"r²SCAN+rVV10": -2.47, "rev-vdW-DF2": -2.09, "optB88-vdW": -2.29, "spread": "0.38 eV (15%)"}, "vibrations": "calculated", "notes_on_the_results": {"doubts": ["No barrier was found on the path to its product. By r²SCAN+rVV10 at 400 °C its product mostly falls back, so its rate rests on the assumed further step, and would be higher if that is quicker, as when its parts move apart on the metal or one of them desorbs."]}}}, "Si₃N₄": {"cell": "1.16 nm², 105 atoms before the gas, 1×1 k-points and 510 eV", "doubts": ["Some of these results are doubtful; see the notes after them."], "whole_molecule": {"held_by": "1 bond between its Si and the face's N and 1 hydrogen bond between its I and the face's H", "shortest_distances_Å": {"its Si to the face's N": 1.88, "its I to the face's H": 2.7}, "its_most_stretched_bond": "Si–I, by 21%", "bader_charge_of_the_bound_molecule_e": -0.01, "binding_energy_eV": {"r²SCAN+rVV10": -1.04, "rev-vdW-DF2": -0.92, "optB88-vdW": -1.05, "HSE06-D3(BJ)": -1.35, "ωB97M-V": -1.14, "spread": "0.43 eV (41%)"}, "vibrations": "calculated", "desorption": {"log10_prefactor_per_second_at_400_C": 17.5, "log10_rate_constant_per_second": {"r²SCAN+rVV10": [9.0, 10.9, 12.1], "rev-vdW-DF2": [10.1, 11.8, 12.8], "optB88-vdW": [8.9, 10.8, 12.0], "HSE06-D3(BJ)": [6.0, 8.6, 10.2], "ωB97M-V": [8.1, 10.2, 11.5], "spread": [4.1, 3.2, 2.6]}}}, "fastest_reaction_by_r²SCAN+rVV10_at_400_C": {"equation": "N–H* + SiH₂I₂ → N–SiH₂I* + HI", "sort": "exchange of its I with the face's N–H", "lengths_at_its_top_Å": {"N–H, parting": 1.03, "Si–I, parting": 2.7, "Si–N, forming": 1.93}, "reaction_energy_with_the_by_product_in_the_gas_eV": {"r²SCAN+rVV10": -0.27, "rev-vdW-DF2": -0.25, "optB88-vdW": -0.37, "HSE06-D3(BJ)": -0.43, "ωB97M-V": -0.4, "spread": "0.18 eV (67%)"}, "desorption_barrier_of_the_by_product_eV": {"r²SCAN+rVV10": 1.24, "rev-vdW-DF2": 1.13, "optB88-vdW": 1.15, "HSE06-D3(BJ)": 1.42, "ωB97M-V": 1.12, "spread": "0.30 eV (24%)"}, "vibrations": "calculated", "log10_prefactor_per_second_at_400_C": 11.6, "notes_on_the_results": {"doubts": ["At its path's end the HI has given its proton to another atom, so its desorption energy includes its forming again."]}}, "other_reactions": [{"equation": "SiH₂I₂ → SiH₂I* + I*", "r²SCAN+rVV10": {"reaction_energy_eV": -1.03}, "notes_on_the_results": {"doubts": ["At 400 °C its product mostly falls back."]}}], "notes_on_the_results": {"doubts": ["The bound molecule has a bond far longer than in the gas (Si–I, by 21%), so it's only loosely called whole."]}}}, "inhibitor_on_the_clean_surfaces": {"TiN(100)": {"cell": "1.16 nm², 104 atoms before the gas, 3×3 k-points and 510 eV", "whole_molecule": {"held_by": "1 bond between its N and the face's Ti", "shortest_distances_Å": {"its N to the face's Ti": 2.37}, "bader_charge_of_the_bound_molecule_e": -0.05, "binding_energy_eV": {"r²SCAN+rVV10": -1.35, "rev-vdW-DF2": -1.16, "optB88-vdW": -1.31, "spread": "0.19 eV (14%)"}, "vibrations": "calculated", "desorption": {"log10_prefactor_per_second_at_400_C": 17.4, "log10_rate_constant_per_second": {"r²SCAN+rVV10": [5.7, 8.3, 9.9], "rev-vdW-DF2": [7.5, 9.7, 11.1], "optB88-vdW": [6.0, 8.6, 10.2], "spread": [1.8, 1.4, 1.2]}}}, "fastest_reaction_by_r²SCAN+rVV10_at_400_C": {"equation": "aniline → NHPh* + H*, by N–H scission, with the H going to the face's N", "doubts": ["Some of these results are doubtful; see the notes after them."], "sort": "scission of its N–H bond at the face's N", "lengths_at_its_top_Å": {"N–H, parting": 1.37, "H–N, forming": 1.25}, "bader_charge_of_the_gas's_atoms_at_its_end_e": -0.31, "vibrations": "calculated and estimated", "log10_prefactor_per_second_at_400_C": 12.8, "notes_on_the_results": {"doubts": ["By r²SCAN+rVV10 at 400 °C its H could return within a second, so its rate holds only if that H is carried off."]}}, "other_reactions": [{"equation": "aniline → C₆H₆N* + H*, by C–H scission, on the face's metal atoms", "doubts": ["Some of these results are doubtful; see the notes after them."], "notes_on_the_results": {"doubts": ["Its reaction energy is that of a lower form of the product, to which no way was calculated."]}}, {"equation": "aniline → C₆H₆N* + H*, by C–H scission, with the H going to the face's N", "notes_on_the_results": {"doubts": ["At 400 °C its product mostly falls back."]}}]}, "Si₃N₄": {"cell": "1.16 nm², 105 atoms before the gas, 1×1 k-points and 510 eV", "whole_molecule": {"held_by": "1 hydrogen bond between its H and the face's N", "shortest_distances_Å": {"its H to the face's N": 2.11}, "bader_charge_of_the_bound_molecule_e": -0.02, "binding_energy_eV": {"r²SCAN+rVV10": -0.89, "rev-vdW-DF2": -0.82, "optB88-vdW": -0.97, "HSE06-D3(BJ)": -0.98, "ωB97M-V": -0.91, "spread": "0.16 eV (18%)"}, "vibrations": "calculated", "desorption": {"log10_prefactor_per_second_at_400_C": 16.9, "log10_rate_constant_per_second": {"r²SCAN+rVV10": [9.6, 11.3, 12.3], "rev-vdW-DF2": [10.3, 11.8, 12.7], "optB88-vdW": [8.8, 10.6, 11.7], "HSE06-D3(BJ)": [8.8, 10.6, 11.7], "ωB97M-V": [9.4, 11.1, 12.2], "spread": [1.5, 1.2, 1.0]}}}, "fastest_reaction_by_r²SCAN+rVV10_at_400_C": {"equation": "NH₂* + aniline → NHPh* + NH₃", "sort": "condensation of its N–H with the face's N–H group", "lengths_at_its_top_Å": {"N–H, parting": 1.7, "H–N, forming": 1.06, "Si–N, forming": 2.51}, "reaction_energy_with_the_by_product_in_the_gas_eV": {"r²SCAN+rVV10": -0.27, "rev-vdW-DF2": -0.25, "optB88-vdW": -0.33, "HSE06-D3(BJ)": -0.35, "ωB97M-V": -0.32, "spread": "0.10 eV (37%)"}, "desorption_barrier_of_the_by_product_eV": {"r²SCAN+rVV10": 0.51, "rev-vdW-DF2": 0.48, "optB88-vdW": 0.54, "HSE06-D3(BJ)": 0.51, "ωB97M-V": 0.5, "spread": "0.06 eV (12%)"}, "vibrations": "calculated and estimated", "log10_prefactor_per_second_at_400_C": 11.5}, "other_reactions": [{"equation": "aniline → NHPh* + H*, by N–H scission, opening one of the face's Si–N bonds", "notes_on_the_results": {"doubts": ["At 400 °C its product mostly falls back."]}}]}}, "inhibitor_layers": {"TiN(100)": {"form": "a layer of C₆H₆N from aniline, held by N–Ti bonds (aniline → C₆H₆N* + ½ H₂)", "doubts": ["Some of these results are doubtful; see the notes after them."], "molecules_in_the_cell": 8, "height_Å": 6.5, "bonds_to_the_face": {"N–Ti": {"for_each_molecule": 1.0, "mean_Å": 1.97}}, "share_of_the_face_hidden_from_above": 0.92, "widest_opening_from_above_Å": 0.9, "widest_opening_with_one_missing_Å": 2.0, "energy_of_adding_the_first_eV": {"r²SCAN+rVV10": -1.27, "rev-vdW-DF2": -0.99, "optB88-vdW": -1.19, "spread": "0.28 eV (22%)"}, "notes_on_the_results": {"doubts": ["The program warned of the cell with 4 molecules (density in vacuum).", "The program warned of the cell with 5 molecules (density in vacuum).", "The program warned of the cell with 6 molecules (density in vacuum).", "The program warned of the cell with 7 molecules (density in vacuum).", "The program warned of the cell with 8 molecules (density in vacuum).", "The program warned of the cell with 9 molecules (density in vacuum).", "The program warned of the layer with a hole (density in vacuum)."]}}, "Si₃N₄": {"no_layer": "No layer was built, since by r²SCAN+rVV10 the whole molecule leaves within a second even at 100 °C, and no reaction that was found would leave a lasting product within an hour at 1 kPa and up to 400 °C."}}, "precursor_on_a_full_layer": {"TiN(100)": {"cell": "1.78 nm², with 264 atoms in the slab and its layer, 2×2 k-points and a cutoff of 510 eV", "not_searched": ["The products of an attack at the N that anchors the inhibitor, with a ligand going to the face's Ti didn't keep their bonds as DFT relaxed them."], "whole_molecule": {"held_by": "no bond or hydrogen bond, going by distances", "shortest_distances_Å": {"its Si to an inhibitor's H": 2.92}, "bader_charge_of_the_bound_molecule_e": 0.01, "binding_energy_eV": {"r²SCAN+rVV10": -0.36, "rev-vdW-DF2": -0.32, "optB88-vdW": -0.46, "spread": "0.14 eV (39%)"}, "vibrations": "estimated", "desorption": {"log10_rate_constant_per_second": {"r²SCAN+rVV10": ["at once", "at once", "at once"], "rev-vdW-DF2": ["at once", "at once", "at once"], "optB88-vdW": ["at once", "at once", "at once"]}}}}}, "precursor_on_a_layer_with_one_molecule_missing": {"TiN(100)": {"cell": "1.78 nm², with 251 atoms in the slab and its layer, 2×2 k-points and a cutoff of 510 eV", "whole_molecule": {"held_by": "bonding of its I to the face's Ti and hydrogen bonding of its I to an inhibitor's H", "shortest_distances_Å": {"its I to an inhibitor's H": 2.68, "its I to the face's Ti": 3.09}, "bader_charge_of_the_bound_molecule_e": 0.03, "binding_energy_eV": {"r²SCAN+rVV10": -0.77, "rev-vdW-DF2": -0.69, "optB88-vdW": -0.9, "spread": "0.21 eV (27%)"}, "vibrations": "estimated", "desorption": {"log10_prefactor_per_second_at_400_C": 16.7, "log10_rate_constant_per_second": {"r²SCAN+rVV10": [10.3, 11.8, 12.7], "rev-vdW-DF2": [11.0, 12.3, 13.1], "optB88-vdW": [9.1, 10.8, 11.9], "spread": [1.9, 1.5, 1.2]}}}, "fastest_reaction_by_r²SCAN+rVV10_at_400_C": {"equation": "SiH₂I₂ → SiH₂I* + I*", "doubts": ["Some of these results are doubtful; see the notes after them."], "sort": "scission of its Si–I bond", "lengths_at_its_top_Å": {"Si–I, parting": 2.78}, "reaction_energy_eV": {"r²SCAN+rVV10": -0.72, "rev-vdW-DF2": -0.64, "optB88-vdW": -0.83, "spread": "0.19 eV (26%)"}, "vibrations": "from the clean face and estimated", "log10_prefactor_per_second_at_400_C": 13.3, "notes_on_the_results": {"doubts": ["By r²SCAN+rVV10 at 400 °C its product mostly falls back, so its rate rests on the assumed further step, and would be higher if that is quicker, as when its parts move apart on the metal or one of them desorbs.", "Its saddle wasn't followed down to the reactants and the products."]}}, "other_reactions": [{"equation": "[C₆H₆N]* + SiH₂I₂ → I* + [C₆H₆N]SiH₂I*, where the inhibitor's group is in square brackets", "doubts": ["Some of these results are doubtful; see the notes after them."], "r²SCAN+rVV10": {"reaction_energy_eV": -0.45}, "notes_on_the_results": {"doubts": ["At 400 °C its product mostly falls back.", "Its product is a neutral SiC₆H₈NI with no bond to the face or the layer, which could desorb. That wasn't calculated, so its rate isn't that of anything's staying, and leaves out any escape before that product falls back.", "Other bonds changed too, or an inhibitor was pushed up, and the energies include that."]}}]}}, "comparison": {"about": "These are calculated steps on ideal slabs, and no forecast of whether or where a film grows, even where the methods agree. A rule that we built on such steps called 22 of 50 published cases of selective deposition rightly (44%), where always saying “no selectivity” gets 25. What follows comes from the same states as the rates above. The precursor's uptake is how often an empty site gains it for at least a second. Where the bound molecule stays that long, every collision is assumed to count, less any that a calculated saddle before that state turns back. Otherwise it's the collisions times the chance of its likeliest reaction that leaves its central atom there. It has a range where a product can fall back or carry that atom off, or where the whole molecule, if it ignored its neighbours, would fill most sites but leaves within a second, as the further step that uses that state up takes a second or no time. Where r²SCAN+rVV10 has a by-product leave within that second, its calculated exit is the further step, and gives no range. By our own criterion the inhibitor stays where a lone molecule takes the layer's form within 100 s at 100 Pa, and then can't return to the gas within a second. A form that loses an H to a metal, or an acidic one to a bare metallic nitride's N or a metal's adsorbed O (whose hop to the metal is assumed), stays instead unless it's over 0.2 eV uphill in free energy, with that H adsorbed or gone as H₂ at 0.1 Pa, and always where we lack the H's energy. The layer is then taken to be complete, unless heat removes one of its molecules, or takes one over the top of a scission on a metal (other than a β hydrogen's), within a second, which may only thin it, and the precursor then has no rate. Nor has it where a form that wouldn't last crosses such a top, or loses one of two fragments other than H, sooner than it returns to the gas. Otherwise, where no form stays the surface is taken to be clean, though a few molecules may still break there, and where only another form does, whose layer wasn't calculated, the precursor has no rate. A layer is full by our own cut-off on what a further molecule gains, and a missing molecule's site is as it was before the inhibitor came. Further bonds, cross-links and reactions of a molecule's leftover ligands are left out, and only a few sorts of loss were searched. A form that has given off a by-product is assumed not to return, though on a hydroxylated oxide it might, by taking a neighbouring OH's proton.", "the_inhibitor's_fate": {"TiN(100)": {"note": "These leave out its decomposition, which has no calculated rate.", "r²SCAN+rVV10": ["stays unless it decomposes", "stays unless it decomposes", "stays unless it decomposes"], "rev-vdW-DF2": ["stays unless it decomposes", "stays unless it decomposes", "stays but may not fill its layer"], "optB88-vdW": ["stays unless it decomposes", "stays unless it decomposes", "stays unless it decomposes"]}, "Si₃N₄": {"r²SCAN+rVV10": ["reacts too slowly to stay", "reacts too slowly to stay", "reacts too slowly to stay"], "rev-vdW-DF2": ["reacts too slowly to stay", "reacts too slowly to stay", "reacts too slowly to stay"], "optB88-vdW": ["reacts too slowly to stay", "reacts too slowly to stay", "reacts too slowly to stay"], "HSE06-D3(BJ)": ["reacts too slowly to stay", "reacts too slowly to stay", "reacts too slowly to stay"], "ωB97M-V": ["reacts too slowly to stay", "reacts too slowly to stay", "reacts too slowly to stay"]}}, "log10_of_the_precursor's_uptake_on_TiN(100)_over_that_on_Si₃N₄": {"without the inhibitor": {"r²SCAN+rVV10": [1.6, 2.5, "0.9 to 3.1"], "rev-vdW-DF2": [2.2, "1.2 to 3.1", "-1.0 to 3.5"], "optB88-vdW": [1.0, 2.1, "-0.6 to 2.7"], "spread": [1.2, 1.3, 1.9]}}, "at_400_C": {"the inhibitor": "By r²SCAN+rVV10, on TiN(100) the inhibitor stays unless it decomposes, and on Si₃N₄ it reacts too slowly to stay. On TiN(100) the layer's form lasts only if the H that it loses is carried off. On TiN(100) no rate is given for the layer's loss by heat or NH₃.", "without the inhibitor": "By r²SCAN+rVV10, on TiN(100) the precursor binds by 2.6 eV and stays, and is assumed to be taken up at every collision, which is an upper limit, as any barrier on its way in is left out. On Si₃N₄ the precursor is taken up by reacting (N–H* + SiH₂I₂ → N–SiH₂I* + HI), at about 10^2 s⁻¹. Its calculated uptake is at least tenfold faster on TiN(100) by all 3 methods. It's over 1 s⁻¹ on both by all 3 methods."}}, "run_times": {"about": "Measured hours of all the calculations that this pair draws on, most of which other records share. A card is a GPU.", "programs": ["dft", "dft", "PET-MAD-S 1.6.0", "simple-dftd3 1.7"], "r²SCAN+rVV10": {"core_hours": 725.09}, "rev-vdW-DF2": {"core_hours": 104.35}, "optB88-vdW": {"core_hours": 124.82}, "HSE06-D3(BJ)": {"core_hours": 17.96, "card_hours": 0.05}, "ωB97M-V": {"core_hours": 58.49, "card_hours": 0.09}, "searches, and other runs": {"core_hours": 542.18, "card_hours": 0.24}}}